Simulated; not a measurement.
{"formula": "Cu3PSe4", "space_group": "Pmn2_1", "property": "electric field gradients and quadrupole couplings", "method": {"name": "r²SCAN", "program": "dft", "known_error": "In our tests on 74 crystals, 83 quadrupole couplings of various elements lay typically 10% from the measured ones, and within 25% four times in five, though small ones can be far off."}, "notes": ["The gradients are for atoms at rest. Vzz is the tensor's principal value of largest size. A coupling is the size of eQVzz/h, for the isotope's tabulated quadrupole moment Q (Stone, IAEA, INDC(NDS)-0833, 2021). A site's number counts its element's sites in the structure's order.", "The remaining notes are on the crystal's structure and ground state.", "r²SCAN puts Cu's and Ag's filled d levels too high, so such a compound's gap is typically 0.6 to 1.1 eV too narrow, and can close."], "values": {"sites": {"Cu1": {"Vzz_1e21_V_per_m2": 1.64, "asymmetry": 0.13, "Vzz_axis": "at 51° to its shortest bond (to Se)", "isotope": "63Cu", "quadrupole_coupling_size_MHz": 8.74, "highest_NQR_line_MHz": 4.38}, "Cu2": {"Vzz_1e21_V_per_m2": -2.49, "asymmetry": 0.73, "Vzz_axis": "at 59° to its shortest bond (to Se)", "isotope": "63Cu", "quadrupole_coupling_size_MHz": 13.2, "highest_NQR_line_MHz": 7.19}, "P": {"Vzz_1e21_V_per_m2": 0.25, "asymmetry": 0.21}, "Se1": {"Vzz_1e21_V_per_m2": 43.2, "asymmetry": 0.14}, "Se2": {"Vzz_1e21_V_per_m2": 44.4, "asymmetry": 0.05}, "Se3": {"Vzz_1e21_V_per_m2": 41.3, "asymmetry": 0.03}}}, "structure": {"cell": {"a": 7.675, "b": 6.667, "c": 6.377}, "sites": [["Cu", "2a", 0, 0.1538, 0], ["Cu", "4b", 0.2465, 0.3242, 0.4897], ["P", "2a", 0, 0.8275, 0.4989], ["Se", "2a", 0, 0.1453, 0.6231], ["Se", "2a", 0, 0.8214, 0.1424], ["Se", "4b", 0.2427, 0.6639, 0.6168]], "relaxed_in": "r²SCAN", "starting_structure": "a measured one from the Crystallography Open Database"}, "ground_state": {"method": "r²SCAN", "program": "dft", "energy_above_hull_meV_per_atom": 0, "magnetic_order": "none"}, "notes_on_the_results": {"notes": ["By Löwdin's projections, Cu1's d orbitals hold 9.81 electrons, and dxy + dx²−y² − (dxz + dyz)/2 − dz² is +0.02, with z along the axis of Vzz; Cu2's d orbitals hold 9.80 electrons, and dxy + dx²−y² − (dxz + dyz)/2 − dz² is −0.03, with z along the axis of Vzz. These counts move charge from anions to cations, so they compare only between sites with like neighbours, and to about 0.03 electron. A positive imbalance makes Vzz more positive, but uneven p orbitals, which aren't counted, often outweigh it."]}, "run_times": {"this_property": ["r²SCAN single point with electric field gradients (16 atoms, 120 k-points): 70 s on 4 vCPUs (AMD EPYC).", "r²SCAN single point (16 atoms, 120 k-points): 97 s on 4 vCPUs (Intel Xeon).", "Together these used 11 vCPU-minutes."]}}